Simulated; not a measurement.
{"formula": "MoCoAs2", "space_group": "P6_3/mmc", "property": "relaxed structure and formation energy", "method": {"name": "r²SCAN", "program": "dft", "known_error": "On magnetic metals in our tests, it missed measured formation enthalpies by 0.08 eV per atom and volumes by 2% on average. Its competing phases and elements may have used any of our builds. Put on one zero, their energies agreed within 0.13 meV per atom in nine of ten, but about one magnetic run in fifty ended in another state."}, "notes": ["A learned potential took the relaxation's first steps, and DFT finished it. No distortion of lower symmetry was looked for, except any that an order of spins or orbitals brings, so the crystal may be unstable against one.", "The hull is built from a list of measured and predicted phases of these elements, in the same method. Most of those were relaxed by a learned potential and then loosely by DFT, which in a few left the potential's cell as it was.", "In our tests the cohesive energies of 22 transition metals missed by 0.4 eV per atom on average, and a compound carries its elements' errors in proportion.", "The states at the Fermi level are averaged over about 0.1 eV.", "The formation energy is relative to bcc Mo, ferromagnetic fcc Co (lower in r²SCAN than its usual form) and black As (not its usual form).", "Our list of phases has no other structure of this formula, so none was compared.", "r²SCAN puts the magnetic metals Cr, Fe and Co too low in energy beside many of their compounds, so one that has been made can seem unstable, most of all where that element is among its competing phases. In our tests, the formation energies of CoSb, Co₂P, Zr₂Co, HfCo₂, FeGe, FeSi and Cr₃Si lay about 0.1 to 0.2 eV per atom above measured ones, but those of Pt's alloys with Cr or Fe (CrPt₃, FePt, FePt₃ and Fe₃Pt) lay about as far below."], "caution": "Some of these results are doubtful; see the notes after them.", "structure": {"cell": {"a": 3.445, "c": 11.556}, "sites": [["Mo", "2b", 0, 0, 0.25], ["Co", "2a", 0, 0, 0], ["As", "4f", "1/3", "2/3", 0.1099]], "relaxed_in": "r²SCAN", "before_relaxation": {"source": "a calculated one from the Alexandria database", "space_group": "P6_3/mmc", "cell": {"a": 3.473, "c": 11.596}, "sites": [["Mo", "2b", 0, 0, 0.25], ["Co", "2a", 0, 0, 0], ["As", "4f", "1/3", "2/3", 0.1099]]}}, "values": {"formation_energy_eV_per_atom": -0.255, "energy_above_hull_meV_per_atom": 11, "cohesive_energy_eV_per_atom": 4.28, "band_gap_eV": 0.0, "states_at_fermi_level_per_eV_per_atom": 0.39, "unenhanced_sommerfeld_coefficient_mJ_per_K2_per_mol_of_atoms": 0.93, "density_g_per_cm3": 8.52, "volume_Å3_per_atom": 14.84, "magnetic_order": "antiferromagnetic", "kind_of_order_is_decided_in_this_method": true, "net_moment_μB_per_formula_unit": 0.0, "dimensions_of_bonding": 3, "is_polar": false, "nearest_neighbours_Å": {"Co–As": 2.36, "Mo–As": 2.56}, "neighbours": {"Mo": "6 As at 2.56 Å and 2 Co at 2.89 Å [MoAs₆ trigonal prism]", "Co": "6 As at 2.36 Å and 2 Mo at 2.89 Å [CoAs₆ octahedron, angles 86 to 94°]", "As": "3 Co at 2.36 Å and 3 Mo at 2.56 Å"}, "shortest_distances_of_other_pairs_Å": {"Mo–Mo": 3.44, "Co–Co": 3.44}, "lowest_mixture_of_other_formulas": [{"formula": "CoAs2", "space_group": "P2_1/c", "share_of_atoms": 0.45, "formation_energy_eV_per_atom": -0.277, "structure_is_from": "the Materials Project"}, {"formula": "Mo5As4", "space_group": "I4/m", "share_of_atoms": 0.45, "formation_energy_eV_per_atom": -0.315, "structure_is_from": "the Materials Project"}, {"formula": "Co", "share_of_atoms": 0.1}], "energy_above_that_mixture_meV_per_atom": 11}, "notes_on_the_results": {"notes": ["Through its 6 As, Mo shares faces with 2 Co, edges with 6 Mo, and corners with 12 Co. Through its 6 As, Co shares faces with 2 Mo, edges with 6 Co, and corners with 12 Mo.", "The relaxed crystal is itself among the listed phases, one built by analogy with a form of MoCoP₂.", "DFT often gives a metal weak moments that the real one lacks, so this one's may not be real."]}, "run_times": {"relaxation_and_ground_state": ["The learned potential PET-OMat, first guess at the structure, which DFT may not use (8 atoms): 16 s on 4 vCPUs (Intel Xeon).", "r²SCAN single point, 8 runs: from 7 s (8 atoms, 300 k-points, light settings) to 50 s (16 atoms, 200 k-points, spin-polarised, light settings) on 4 vCPUs (AMD EPYC), summing to 2.0 min.", "r²SCAN single point, 4 runs (16 atoms, spin-polarised): from 13 s (150 k-points, light settings) to 34 s (490 k-points) on 16 vCPUs (AMD EPYC), summing to 93 s.", "r²SCAN relaxation, 5 runs (spin-polarised): from 12 s (8 atoms, 484 k-points, 5 steps) to 65 s (16 atoms, 490 k-points, 5 steps) on 16 vCPUs (AMD EPYC), summing to 2.0 min.", "r²SCAN single point with band energies (16 atoms, 490 k-points, bands at 179 k-points, spin-polarised): 62 s on 16 vCPUs (AMD EPYC).", "Together these used 82 vCPU-minutes."]}}